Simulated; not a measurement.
{"formula": "ScAl3", "space_group": "Pm-3m", "property": "relaxed structure and ground state", "method": {"name": "r²SCAN", "program": "ABINIT 10.8.3", "in_general": "The crystal is relaxed with density functional theory in ABINIT, a plane-wave PAW code, using r²SCAN, a meta-GGA functional, with spin. DFT starts from a learned potential's guess (PET-MAD or PET-OMat) where that lies near the starting structure, and from the starting structure too where the guess goes far. A few collinear magnetic orders are tried wherever a moment survives, and the relaxation keeps the starting symmetry unless such an order lowers it. All this is at 0 K, for perfectly ordered crystals, without zero-point energy, spin–orbit coupling, a Hubbard U or long-range dispersion forces. ABINIT's PAW files are the JTH set, which was made with PBE."}, "values": {"volume_Å3_per_atom": 17.1, "density_g_per_cm3": 3.06, "formation_energy_eV_per_atom": -0.487, "band_gap_eV": 0.0, "magnetic_order": "none"}, "structure": {"cell": {"a": 4.089}, "sites": [["Sc", "1a", 0, 0, 0], ["Al", "3c", 0, 0.5, 0.5]], "relaxed_in": "r²SCAN", "starting_structure": "a calculated one from the Materials Project", "before_relaxation": {"space_group": "Pm-3m", "cell": {"a": 4.088}, "sites": [["Sc", "1a", 0, 0, 0], ["Al", "3c", 0, 0.5, 0.5]]}}, "notes_on_the_results": {"notes": ["Relaxed ScAl₃: space group Pm-3m, 4 atoms in the primitive cell, 17.10 Å³ per atom, 3.06 g/cm³", "Neighbours: Sc has 12 Al at 2.89 Å [cuboctahedron]. Al has 4 Sc at 2.89 Å and 8 Al at 2.89 Å [cuboctahedron].", "Formation energy: −0.487 eV per atom, from hcp Sc (space group P6_3/mmc, ferromagnetic in r²SCAN, unlike the real metal; the moments lower it by about 40 meV per atom) and fcc Al (space group Fm-3m).", "Magnetism: no moments survive from a start with parallel spins.", "Band gap (r²SCAN): none, so it is a metal. The density of states at the Fermi level, averaged over about 0.1 eV, is 0.31 per eV per atom."]}, "run_times": {"this_calculation": ["ABINIT, r²SCAN single point (4 atoms, 5×5×5 k-mesh, spin-polarised, light settings): 30 s on 16 vCPUs (Intel Xeon).", "The learned potential PET-OMat, finite-difference Hessian to precondition DFT's relaxation, 2 runs (4 atoms): 11 s each on 4 vCPUs (AMD EPYC).", "ABINIT, r²SCAN relaxation, 2 runs (4 atoms, 2 steps): 56 s (250 k-points) and 65 s (1,458 k-points) on 16 vCPUs (AMD EPYC).", "ABINIT, r²SCAN single point with band energies (4 atoms, 686 k-points, bands at 78 k-points): 41 s on 16 vCPUs (Intel Xeon).", "Together these used 53 vCPU-minutes."]}}